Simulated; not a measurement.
{"formula": "Hf4FeNi", "space_group": "I422", "property": "electric field gradients and quadrupole couplings", "method": {"name": "r²SCAN", "program": "our DFT code", "known_error": "In our tests on 74 crystals, none a known magnet or with a U, 83 quadrupole couplings lay typically 10% from the measured ones, but small ones can be far off, and in four salts with nearly degenerate d orbitals Fe's Mössbauer splittings were mostly 1.6 to 3 times too large."}, "notes": ["The gradients are for atoms at rest. Vzz is the tensor's principal value of largest size. A coupling is the size of eQVzz/h, for the isotope's tabulated quadrupole moment Q (Stone, IAEA, INDC(NDS)-0833, 2021).", "Spin–orbit coupling is left out, which can move the gradients at and beside Hf. In our tests it moved some heavy elements' by next to nothing, and Bi's in Bi₂Se₃ by over half.", "The gradient at Ni is less sure than the known error says. In our repeats of gradients over 0.3 × 10²¹ V/m² that passed our other checks, our DFT code's and VASP's sizes differed by over a quarter at 17 of 48 sites of Ni and 12 of 44 of Ir, against 4% of all others.", "The remaining notes are on the crystal's structure and ground state.", "r²SCAN puts the magnetic metals Cr, Fe and Co too low in energy beside many of their compounds, so one that has been made can seem unstable, most of all where that element is among its competing phases.", "r²SCAN can give a metal moments that are too large, or that the real one lacks, and can choose the wrong order."], "caution": "Some of these results are doubtful; see the notes after them.", "values": {"sites": {"Hf": {"Vzz_1e21_V_per_m2": 18.2, "asymmetry": 1.0, "isotope": "177Hf", "quadrupole_coupling_size_MHz": 1485, "highest_NQR_line_MHz": 284}, "Fe": {"Vzz_1e21_V_per_m2": -2.61, "asymmetry": 0.03}, "Ni": {"Vzz_1e21_V_per_m2": -1.03, "asymmetry": 0.25, "isotope": "61Ni", "quadrupole_coupling_size_MHz": 4.02, "highest_NQR_line_MHz": 2.03}}}, "structure": {"cell": {"a": 6.273, "c": 5.502}, "sites": [["Hf", "8j", 0.1736, 0.6736, 0.25], ["Fe", "2a", 0, 0, 0], ["Ni", "2b", 0, 0, 0.5]], "relaxed_in": "r²SCAN", "starting_structure": "a calculated one from the Alexandria database"}, "ground_state": {"method": "r²SCAN", "program": "our DFT code", "energy_above_hull_meV_per_atom": 70, "magnetic_order": "antiferromagnetic"}, "notes_on_the_results": {"notes": ["At Fe and Ni, a coarser mesh of k-points may change the gradient by up to a quarter, or by 0.04 × 10²¹ V/m² where it is small.", "The gradients are those of the magnetic state, whose order, uneven filling of the orbitals or slight distortion can give a site a gradient or an asymmetry that the structure's symmetry forbids. Where it makes a site's atoms differ, the largest is given. Vzz runs from ±17.6 to 18.2 at Hf. An NQR line leaves out the hyperfine field of that order, which would split it.", "Where the asymmetry is near 1, Vzz's sign and axis say little."]}, "run_times": {"this_property": ["Our DFT code, r²SCAN single point with electric field gradients, 2 runs (12 atoms, spin-polarised): 74 s (384 k-points) and 3.8 min (864 k-points) on 16 vCPUs (AMD EPYC)."]}}